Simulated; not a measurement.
{"formula": "CaRh2Sb2", "space_group": "C2/m", "property": "plasma frequency and Fermi velocity", "method": {"name": "r²SCAN", "program": "The DFT code and BoltzTraP2 26.3.1", "known_error": "In our tests on 28 metals, its plasma frequencies missed the measured ones by 13% in the median and were mostly too high, most of all in the magnets Fe and FeSn, at 1.7 and 2.6 times the measured."}, "notes": ["BoltzTraP2 interpolated the bands from 582 irreducible k-points. The sums over the Fermi surface are at 300 K, without spin–orbit coupling. The plasma frequency is Drude's, unscreened. All electrons are taken to have one mean free path λ, which isn't calculated. Correlations that make electrons heavier are left out."], "values": {"plasma_frequency_eV": 3.93, "rms_fermi_velocity_1e5_m_per_s": 6.15, "resistivity_times_mean_free_path_1e-16_ohm_m2": 20.5, "lowest_plasma_frequency_eV": 3.27, "highest_plasma_frequency_eV": 4.37, "resistivity_times_mean_free_path_along_best_axis_1e-16_ohm_m2": 17.9, "resistivity_times_mean_free_path_along_worst_axis_1e-16_ohm_m2": 28.0}, "structure": {"cell": {"a": 5.975, "b": 7.161, "c": 5.759, "beta": 116.58}, "sites": [["Ca", "2a", 0, 0, 0], ["Rh", "4h", 0, 0.2114, 0.5], ["Sb", "4i", 0.3884, 0, 0.7089]], "relaxed_in": "r²SCAN", "starting_structure": "a calculated one from the Alexandria database"}, "ground_state": {"method": "r²SCAN", "program": "dft", "energy_above_hull_meV_per_atom": 50, "magnetic_order": "none"}, "notes_on_the_results": {"notes": ["The plasma frequency is 4.37 eV at 7° from the normal to the ab plane, 4.05 along b and 3.27 at 7° from a, with a root mean square of 3.93. On their own k-mesh, these sums have 0.34 states per eV and atom at the Fermi level.", "The resistivity times λ is 17.9 × 10⁻¹⁶ Ω m² at 13° from the normal to the ab plane, 18.3 along b and 28.0 at 13° from a, with a harmonic mean of 20.5."]}, "run_times": {"this_property": ["r²SCAN single point with band energies (5 atoms, 480 k-points, bands at 227 k-points): 43 s on 4 vCPUs (Intel Xeon).", "r²SCAN single point with band energies, 2 runs (5 atoms, 480 k-points): 9 s (bands at 320 k-points) and 12 s (bands at 582 k-points) on 16 vCPUs.", "BoltzTraP2, band interpolation and Boltzmann transport, 2 runs (5 atoms, 4 bands): 6 s (227 irreducible k-points) and 6 s (582 irreducible k-points) on 4 vCPUs (Intel Xeon).", "Together these used 9.3 vCPU-minutes."]}}